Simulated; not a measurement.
{"material": "amorphous SiO₂/largely crystalline HfO₂ with an oxide layer of 75% U and 25% Be", "family": "dipole layers between amorphous silica and largely crystalline hafnia", "design": {"dopant": "Be", "codopant": "U", "share": 75}, "added_cations_1e14_per_cm2": {"Be": 1.81, "U": 5.44}, "method": "Learned potentials made this structure. NEP89 quenched the two films, and PET-MAD relaxed them, and then, with every mass set to 25 u, melted the middle of the stack at 5000 K, held it at 3200 K for 4.5 ps, cooled it to 1400 K in 9 ps and then to 100 K, and relaxed it. r²SCAN at 500 eV (PAW, Γ point, dipole correction) then relaxed it for up to 12 steps, towards 0.12 eV/Å. Atoms tagged 0 stayed where the potentials put them, and those tagged 2 moved as one body. The undoped stacks' and crystalline oxides' values were calculated beforehand in the DFT code, with the same PAW files. A threshold shift is the vacuum step of a blank, which is the same stack with a layer of HfO₂, less this stack's.", "check_against_measurements": "This method missed its check: for six elements, differences between mean shifts were 0.32 V off, where 0.25 was allowed and predicting no change gives 0.44. That supports a large change's direction, and not its size. The other quantities are unchecked. No measured shift was compared for Be. No measured shift was compared for U.", "limits": "There is no silicon channel, gate metal or fixed charge, and the layer was put at the interface by hand. The potentials have no explicit long-range electrostatics. PET-MAD's energies favour large dipoles more than r²SCAN's do, so it probably exaggerates differences between layers. The slab's free faces can set its gap. The melt's height is fixed by an assumed volume for each oxide, which the added thickness mostly repeats.", "note": "This is one small glass. Its step scatters from glass to glass by 0.6 to 1.2 V, depending on the layer, so only the mean of many is a prediction. A state's shares are as the DFT code divides it among the atoms, and another division would give other shares.", "zero_of_the_shifts": "The blank only adds HfO₂ to HfO₂, which should shift nothing, yet its vacuum step lies 0.26 ± 0.05 V from that of the stack with no layer, for an unknown cause. So the zero of these shifts is unsure by about that much, and those from the blank were mostly more negative than the measured ones. This layer's mean shift is negative from the blank and positive from the stack with no layer, so the calculation doesn't show which way it moves a threshold.", "threshold_shift_of_all_cells_V": {"mean": -0.044, "standard_error": 0.062, "cells": 123, "mean_from_the_stack_with_no_layer": 0.228}, "r2SCAN": {"vacuum_step_hafnia_less_silica_eV": -0.936, "slab_gap_eV": 0.985, "highest_filled_state_shares": {"O": 0.95, "Si": 0.0, "Hf": 0.05, "Be": 0.0, "U": 0.0}, "lowest_empty_state_shares": {"O": 0.08, "Si": 0.0, "Hf": 0.0, "Be": 0.0, "U": 0.92}, "threshold_shift_V": -0.584, "largest_force_left_eV_per_angstrom": 0.11, "dopants": {"Be": {"effective_coordination_number": 3.28, "oxygen_bond_angstrom": 1.564, "share_of_its_oxygens_on_Si": 0.17, "share_of_its_oxygens_on_Hf": 0.5}, "U": {"effective_coordination_number": 4.03, "oxygen_bond_angstrom": 1.993, "share_of_its_oxygens_on_Si": 0.24, "share_of_its_oxygens_on_Hf": 0.48}}, "Si_O_Si_bridges": 43, "oxygens_on_one_Si": 10, "O_O_bonds": 0}, "structure_from_the_learned_potentials": {"cell_angstrom": [10.5, 10.5, 30.0], "elements": "O Si O Si O O O Si O O Si Si O O Si Si O Si O Si O O O O O O Si O O Si Si O Si O O O O O O O O O Si O Si Si Si Si O O O O O O O O Si Si O O O O Si Si O O Si O O O O Si O O Hf O Hf O O O O O O O Hf Hf O Hf O O O O O O O O O O O Hf O Hf O O O Hf Hf O Hf O Hf O O O O Hf O O O O O Hf Hf Hf O Hf O Hf O O O O O Hf Hf O Hf Hf Hf O Hf O Hf O Be Be O O O O O O U O O O U O O U O O O O O O U U O O O U", "tags": "1001101011100111000101100011100111001000000110010111100010001011001111101211211111111112221221112222222121112221222121212221111122212112222111221111111111111111111111111111", "positions_angstrom": [[2.365, 4.268, 17.369], [8.084, 5.656, 6.676], [2.458, 1.23, 7.872], [1.041, 3.059, 13.429], [4.205, 6.371, 10.04], [4.621, 7.228, 5.581], [2.352, 3.141, 9.936], [8.967, 0.831, 7.26], [2.907, 9.831, 17.429], [6.149, 8.4, 10.821], [2.298, 1.884, 10.966], [7.81, 8.662, 6.877], [7.625, 8.585, 8.51], [8.257, 6.347, 10.747], [3.35, 6.799, 11.348], [6.751, 9.337, 9.64], [8.011, 5.58, 8.304], [2.859, 3.557, 5.843], [8.404, 7.239, 6.349], [7.672, 5.742, 12.154], [5.014, 1.647, 7.318], [8.287, 10.205, 13.096], [10.478, 3.745, 12.433], [6.356, 9.006, 6.245], [0.539, 3.223, 8.04], [4.599, 8.04, 8.044], [5.14, 1.53, 11.272], [9.453, 4.144, 10.064], [6.05, 5.79, 12.36], [5.016, 5.669, 5.995], [3.93, 6.607, 8.47], [7.626, 10.435, 10.427], [1.241, 7.379, 9.319], [0.305, 8.74, 16.161], [9.648, 1.973, 6.311], [4.716, 5.544, 7.573], [1.169, 0.936, 10.353], [10.43, 6.488, 9.028], [6.643, 5.344, 5.911], [5.637, 10.237, 8.834], [2.336, 6.854, 8.228], [2.965, 3.714, 7.454], [6.07, 1.26, 8.465], [3.394, 5.501, 12.352], [5.423, 9.005, 12.152], [10.417, 3.417, 6.522], [4.815, 8.59, 6.515], [8.697, 0.201, 11.612], [9.85, 0.458, 8.554], [9.937, 9.812, 11.052], [3.962, 8.155, 12.112], [3.677, 2.512, 15.428], [1.848, 7.128, 10.822], [3.967, 4.629, 5.248], [7.546, 1.38, 7.818], [0.984, 8.976, 9.12], [10.362, 1.671, 15.757], [3.644, 0.997, 6.73], [3.87, 9.921, 6.3], [9.304, 4.615, 6.291], [3.661, 1.087, 10.805], [1.226, 3.705, 5.539], [9.079, 5.652, 9.533], [9.204, 3.4, 11.501], [8.76, 9.914, 6.472], [3.258, 1.998, 5.483], [0.24, 10.277, 9.724], [1.47, 10.495, 20.46], [5.922, 2.03, 9.91], [7.911, 4.115, 12.148], [4.423, 6.331, 14.731], [2.073, 2.758, 8.406], [5.121, 2.79, 12.315], [3.242, 9.091, 22.93], [2.989, 6.177, 18.005], [1.633, 4.135, 14.469], [1.49, 7.977, 23.216], [3.49, 10.091, 14.791], [1.072, 0.958, 16.627], [4.989, 2.14, 21.028], [10.125, 3.182, 16.31], [5.233, 8.25, 16.333], [6.467, 10.237, 19.527], [5.021, 7.76, 21.158], [3.171, 1.222, 20.577], [3.168, 8.271, 20.417], [1.365, 7.749, 21.177], [10.241, 0.064, 24.319], [8.49, 4.162, 24.745], [4.988, 4.161, 24.752], [8.063, 7.986, 20.932], [8.492, 1.356, 24.694], [1.493, 9.416, 24.742], [3.97, 9.999, 19.865], [9.811, 7.986, 18.845], [1.581, 2.602, 21.032], [10.24, 9.092, 22.929], [8.489, 9.414, 24.745], [4.99, 6.604, 24.695], [3.242, 5.311, 24.321], [10.238, 1.314, 22.734], [3.242, 0.061, 24.321], [1.487, 6.606, 24.688], [2.894, 2.07, 18.762], [1.486, 1.357, 24.691], [10.281, 1.108, 20.542], [0.211, 6.591, 19.905], [1.777, 7.749, 18.778], [6.741, 0.062, 24.321], [3.243, 3.842, 22.93], [8.489, 2.726, 23.219], [4.215, 7.614, 18.786], [6.736, 3.843, 22.931], [3.242, 1.315, 22.739], [4.991, 9.412, 24.748], [1.568, 3.602, 19.132], [6.735, 6.565, 22.739], [10.303, 2.615, 19.133], [6.738, 9.093, 22.929], [2.071, 6.666, 16.329], [10.24, 6.564, 22.734], [8.489, 7.977, 23.218], [6.739, 5.311, 24.323], [0.823, 9.39, 17.835], [8.55, 2.688, 21.069], [0.773, 4.828, 16.149], [2.191, 2.417, 12.475], [8.305, 9.361, 19.118], [1.493, 4.164, 24.744], [3.242, 6.565, 22.737], [4.994, 1.355, 24.697], [9.884, 0.049, 18.652], [8.492, 6.603, 24.689], [6.882, 1.498, 20.513], [8.69, 3.86, 19.044], [10.242, 3.84, 22.929], [4.99, 7.975, 23.22], [1.492, 2.726, 23.217], [10.241, 5.312, 24.318], [8.818, 5.521, 20.244], [5.257, 9.346, 18.19], [1.915, 7.882, 14.142], [4.99, 2.724, 23.221], [6.739, 1.317, 22.737], [8.951, 6.654, 14.671], [0.891, 7.506, 15.426], [5.069, 0.648, 17.283], [0.07, 5.06, 18.365], [7.239, 2.557, 18.893], [7.729, 5.088, 17.564], [9.0, 1.799, 11.488], [4.921, 5.513, 17.399], [3.284, 1.115, 16.562], [5.886, 5.084, 20.12], [10.3, 6.323, 15.262], [8.438, 6.475, 13.316], [4.82, 4.521, 13.493], [6.356, 0.838, 14.826], [6.108, 4.416, 14.84], [3.71, 8.195, 14.754], [9.056, 0.741, 15.732], [6.832, 7.69, 18.566], [8.553, 0.105, 20.757], [0.402, 1.799, 14.223], [7.834, 7.301, 15.655], [5.842, 8.714, 13.689], [7.508, 9.977, 15.102], [6.466, 6.298, 16.624], [7.395, 9.689, 17.134], [2.162, 5.432, 19.795], [5.533, 0.126, 12.006], [6.813, 6.572, 20.489]]}, "structure_after_r2SCAN": {"cell_angstrom": [10.5, 10.5, 30.0], "elements": "O Si O Si O O O Si O O Si Si O O Si Si O Si O Si O O O O O O Si O O Si Si O Si O O O O O O O O O Si O Si Si Si Si O O O O O O O O Si Si O O O O Si Si O O Si O O O O Si O O Hf O Hf O O O O O O O Hf Hf O Hf O O O O O O O O O O O Hf O Hf O O O Hf Hf O Hf O Hf O O O O Hf O O O O O Hf Hf Hf O Hf O Hf O O O O O Hf Hf O Hf Hf Hf O Hf O Hf O Be Be O O O O O O U O O O U O O U O O O O O O U U O O O U", "tags": "1001101011100111000101100011100111001000000110010111100010001011001111101211211111111112221221112222222121112221222121212221111122212112222111221111111111111111111111111111", "positions_angstrom": [[2.275, 4.416, 17.176], [8.084, 5.656, 6.676], [2.458, 1.23, 7.872], [1.069, 3.12, 13.332], [4.208, 6.367, 10.039], [4.621, 7.228, 5.581], [2.356, 3.161, 9.93], [8.967, 0.831, 7.26], [2.872, 9.976, 17.3], [6.165, 8.403, 10.814], [2.318, 1.898, 10.947], [7.81, 8.662, 6.877], [7.625, 8.585, 8.51], [8.257, 6.321, 10.757], [3.338, 6.811, 11.323], [6.755, 9.343, 9.629], [8.011, 5.58, 8.304], [2.859, 3.557, 5.843], [8.404, 7.239, 6.349], [7.636, 5.701, 12.138], [5.014, 1.647, 7.318], [8.301, 10.249, 13.05], [10.569, 3.777, 12.262], [6.356, 9.006, 6.245], [0.539, 3.223, 8.04], [4.599, 8.04, 8.044], [5.146, 1.561, 11.245], [9.41, 4.129, 9.991], [5.997, 5.649, 12.298], [5.016, 5.669, 5.995], [3.93, 6.607, 8.47], [7.635, 10.445, 10.403], [1.238, 7.382, 9.308], [0.283, 8.919, 16.061], [9.648, 1.973, 6.311], [4.716, 5.544, 7.573], [1.182, 0.949, 10.347], [10.43, 6.488, 9.028], [6.643, 5.344, 5.911], [5.637, 10.237, 8.834], [2.336, 6.854, 8.228], [2.965, 3.714, 7.454], [6.07, 1.26, 8.465], [3.34, 5.533, 12.351], [5.422, 9.033, 12.116], [10.417, 3.417, 6.522], [4.815, 8.59, 6.515], [8.719, 0.227, 11.559], [9.85, 0.458, 8.554], [9.956, 9.821, 11.043], [3.961, 8.169, 12.082], [3.689, 2.644, 15.228], [1.842, 7.149, 10.811], [3.967, 4.629, 5.248], [7.546, 1.38, 7.818], [0.984, 8.976, 9.12], [10.303, 1.808, 15.629], [3.644, 0.997, 6.73], [3.87, 9.921, 6.3], [9.304, 4.615, 6.291], [3.679, 1.11, 10.753], [1.226, 3.705, 5.539], [9.076, 5.658, 9.521], [9.234, 3.41, 11.436], [8.76, 9.914, 6.472], [3.258, 1.998, 5.483], [0.257, 10.286, 9.712], [1.325, 10.659, 20.083], [5.942, 2.056, 9.896], [7.987, 4.106, 12.181], [4.47, 6.397, 14.645], [2.073, 2.758, 8.406], [5.129, 2.812, 12.296], [3.145, 9.241, 22.719], [2.905, 6.312, 17.824], [1.595, 4.232, 14.363], [1.393, 8.127, 23.004], [3.443, 10.184, 14.68], [1.015, 1.145, 16.54], [4.876, 2.268, 20.802], [10.021, 3.334, 16.116], [5.11, 8.355, 16.223], [6.336, 10.378, 19.378], [4.978, 7.852, 20.951], [3.075, 1.341, 20.376], [3.096, 8.295, 20.27], [1.248, 7.915, 20.965], [10.143, 0.214, 24.107], [8.392, 4.311, 24.533], [4.891, 4.311, 24.541], [7.996, 8.144, 20.739], [8.395, 1.506, 24.482], [1.395, 9.565, 24.531], [3.846, 10.062, 19.76], [9.744, 8.196, 18.702], [1.483, 2.722, 20.82], [10.142, 9.241, 22.718], [8.392, 9.563, 24.533], [4.892, 6.754, 24.484], [3.144, 5.461, 24.109], [10.14, 1.464, 22.523], [3.145, 0.21, 24.11], [1.39, 6.755, 24.476], [2.836, 2.233, 18.57], [1.389, 1.507, 24.48], [10.169, 1.277, 20.322], [0.109, 6.748, 19.714], [1.688, 7.855, 18.574], [6.643, 0.212, 24.11], [3.145, 3.991, 22.718], [8.391, 2.876, 23.007], [4.133, 7.708, 18.622], [6.639, 3.992, 22.72], [3.145, 1.464, 22.527], [4.893, 9.562, 24.537], [1.492, 3.741, 18.953], [6.638, 6.715, 22.528], [10.214, 2.788, 18.915], [6.64, 9.243, 22.717], [2.07, 6.843, 16.112], [10.142, 6.714, 22.523], [8.392, 8.127, 23.007], [6.641, 5.46, 24.111], [0.75, 9.579, 17.762], [8.436, 2.879, 20.836], [0.678, 4.968, 15.997], [2.258, 2.44, 12.46], [8.198, 9.53, 18.966], [1.396, 4.313, 24.533], [3.144, 6.714, 22.526], [4.896, 1.505, 24.486], [9.722, 0.237, 18.439], [8.394, 6.752, 24.477], [6.762, 1.658, 20.31], [8.573, 3.972, 18.887], [10.144, 3.989, 22.718], [4.893, 8.124, 23.008], [1.394, 2.876, 23.006], [10.144, 5.461, 24.106], [8.735, 5.677, 20.044], [5.107, 9.492, 18.07], [1.845, 8.074, 13.985], [4.892, 2.874, 23.01], [6.641, 1.466, 22.526], [8.869, 6.798, 14.619], [0.832, 7.678, 15.318], [4.978, 0.832, 17.157], [-0.008, 5.236, 18.152], [7.144, 2.67, 18.661], [7.608, 5.263, 17.406], [9.023, 1.814, 11.442], [4.848, 5.607, 17.251], [3.23, 1.26, 16.398], [5.894, 5.169, 19.925], [10.253, 6.506, 15.124], [8.257, 6.512, 13.33], [4.727, 4.512, 13.497], [6.292, 0.841, 14.754], [6.072, 4.416, 14.761], [3.622, 8.267, 14.642], [9.005, 0.865, 15.598], [6.717, 7.835, 18.38], [8.44, 0.282, 20.578], [0.379, 1.881, 14.11], [7.795, 7.488, 15.616], [5.824, 8.758, 13.655], [7.512, 10.041, 15.009], [6.349, 6.453, 16.479], [7.27, 9.862, 17.004], [2.084, 5.57, 19.616], [5.527, 0.148, 11.965], [6.751, 6.705, 20.303]]}, "run_times": ["melt and quench of 2 cells with the learned potential PET-MAD, 64 runs (172 atoms): 2,895 to 4,950 s each on 4 vCPUs (AMD EPYC, Intel Xeon).", "r²SCAN relaxation, 128 runs (172 atoms): 465 to 4,455 s each on 16 vCPUs (AMD EPYC, Intel Xeon).", "HSE06 single point, 4 runs (172 atoms): 569 to 924 s each on 16 vCPUs (AMD EPYC)."]}